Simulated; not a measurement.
{"formula": "Mg2ZnO3", "space_group": "Cmc2_1", "property": "electronic permittivity and Born charges", "method": {"name": "HSE06 perturbation theory, with the ions held, on the structure from r²SCAN", "program": "dft", "known_error": "In our tests of HSE06 on 19 crystals without moments, the electronic permittivity was typically 2% from the measured one, and at worst 35% too low."}, "notes": ["The indices and the reflectance, at normal incidence, hold well below the gap and above the vibrations, and the polarisability is by Clausius and Mossotti's relation. A single permittivity is a mean over directions, and the single index and the reflectance follow from the mean electronic permittivity. The principal indices are listed lowest first, and the birefringence is their spread.", "Tensors have x along a and y in the plane of a and b, and a Born tensor is that of the atom at its site's listed position, with a row for each direction of the field. An element's sites are numbered in the structure's order.", "The structure's stability wasn't tested in HSE06.", "The remaining notes are on the crystal's structure and ground state.", "The gap in r²SCAN is typically 20 to 30% too narrow, by our tests."], "caution": "Some of these results are doubtful; see the notes after them.", "structure": {"cell": {"a": 9.781, "b": 5.645, "c": 5.131}, "sites": [["Mg", "8b", 0.1663, 0.168, 0], ["Zn", "4a", 0, 0.3324, 0.4979], ["O", "4a", 0, 0.3329, 0.8865], ["O", "8b", 0.1677, 0.1648, 0.3856]], "relaxed_in": "r²SCAN", "starting_structure": "a calculated one from the Alexandria database"}, "values": {"electronic_permittivity": 3.01, "refractive_index": 1.74, "principal_refractive_indices": [1.729, 1.729, 1.749], "birefringence": 0.02, "reflectance_below_the_gap": 0.072, "electronic_polarisability_Å3_per_formula_unit": 6.79, "electronic_permittivity_tensor": [[2.99, 0, 0], [0, 2.99, 0], [0, 0, 3.06]], "born_charges_e": [{"site": "Mg", "mean": 1.88, "tensor": [[1.86, 0.1, -0.04], [-0.08, 1.86, 0.03], [0.06, -0.03, 1.91]]}, {"site": "Zn", "mean": 1.98, "tensor": [[1.95, 0, 0], [0, 1.94, 0.07], [0, -0.08, 2.04]]}, {"site": "O1", "mean": -1.93, "tensor": [[-1.69, 0, 0], [0, -1.97, -0.09], [0, -0.08, -2.15]]}, {"site": "O2", "mean": -1.9, "tensor": [[-1.99, 0.08, 0.08], [0.16, -1.85, -0.05], [0.06, -0.03, -1.86]]}]}, "ground_state": {"method": "r²SCAN", "program": "dft", "energy_above_hull_meV_per_atom": 72, "magnetic_order": "none"}, "notes_on_the_results": {"notes": ["Those differ slightly, which adds to the error of any difference between the runs, and can by itself fail a check.", "The field's first k-mesh was too coarse, so HSE06's response is from a finer one.", "The remaining notes are on the crystal's structure and ground state.", "Another structure of this formula, one from the Materials Project in space group P-3m1, lies 38 meV per atom below the crystal."]}, "run_times": {"this_property": ["HSE06 single point (12 atoms, 16 k-points): 10 s on 16 vCPUs (AMD EPYC).", "HSE06 DFPT permittivity and Born charges with their ground state (12 atoms, 16 k-points): 3.3 min on 16 vCPUs (AMD EPYC).", "HSE06 DFPT permittivity and Born charges with their ground state (12 atoms, 64 k-points, further k-points of its own for the field's response): 58 s on 16 vCPUs (AMD EPYC).", "Together these used 70 vCPU-minutes."]}}